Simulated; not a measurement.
{"what": "The passage of one CO molecule from the gas through graphene with no defect.", "series": ["Gases through graphene with no defect (the gas changes)", "CO through openings in graphene (the opening changes)", "CO through sheets with no defect (the sheet changes)"], "method": "Plane-wave PAW DFT in VASP 6.6.1, with Gaussian smearing of 0.05 eV, and a correction of the energy for the cell's dipole. Structures, and every value that names no other method, are from r²SCAN+rVV10 on a shifted 2×2 k-mesh, at its own lattice constant. Structures, paths and vibrations are on quicker settings (450 eV, coarser grids and softer datasets), and the values under energies are single points at 500 eV. At each minimum and top the next lower total moment was tried too. So was the next higher, if the free guest and the empty sheet have that much, if moments were opposed, or if the gap for turning a spin was under 1.2 eV. Where a low-lying state had two or more unpaired electrons on separate atoms, one start with those opposed was tried as well. The values of HSE06+D3(BJ), rev-vdW-DF2, RPBE+D3(0) are single points at those structures, from r²SCAN+rVV10's lowest spin state and any of another total within 0.4 eV, and not their own minima or saddles. D3 is added by the library dftd3, with no three-body term. Each value under energies includes the change that r²SCAN+rVV10 gave on a shifted 4×4 k-mesh. The periodic cell is neutral, with one guest, and the sheet free-standing, with no substrate or field. Spin is collinear, with no spin–orbit coupling. Energies are static, with no zero-point or thermal terms, except where they say so.", "search": "The learned potential PET-MAD-S 1.6 proposed the structures. It relaxed the gas from 36 random places and turns within the sheet, each at a fixed height and within 1.9 Å of the cell's middle, and from ten above it. From 0 of the lowest of those in which the gas and the sheet stayed whole, it pulled the gas out to both sides, which gave no whole way through. Minima were relaxed in r²SCAN+rVV10 with every atom free and the cell fixed. No way was tried on which the gas comes out in pieces or changes atoms with the sheet, and reactions weren't searched for, so a lower route or minimum may exist.", "lab_check": "This kind missed four of its five marks against measurements, in r²SCAN+rVV10, one of them only for want of two rates. The barriers out of bilayer silica's cage for Ar, Kr and Xe are 1% under, 11% over and 22% over those that we infer from release temperatures on Ru (Zhong et al., Adv. Funct. Mater. 29, 1806583), so their rise from Ar to Xe is 57% too steep. Ten wells on graphene are 19% deeper in all than values scaled from graphite's, and neon's twice as deep. Three wells' heights are within 4%. Of twelve measured limits on rates through perfect sheets, ten are met, and for two we have no rate. We found no measured barrier for a known vacancy, boundary or hole, so those are unchecked.", "known_errors": "The search can miss a lower path or minimum. Eight random cases were searched again, harder and from another seed: seven gave the same within 2 meV, and one a top 16% higher. In cells 1.8 times as large, three cases on graphene and h-BN had tops and wells within 7%. The other functionals are at the main one's lattice constant, so part of their spread is strain. In graphene and h-BN, RPBE gains about 0.8 eV for each Å by which the sheet's bonds lengthen in all, which can be most of a low barrier, and rev-vdW-DF2 a third of that. On the chalcogenides that turns the relaxations' noise into up to 0.01 eV, or all of helium's well. ", "definitions": "Energies count from the free, relaxed gas and the empty sheet, unless they say otherwise. The path runs from above the sheet to below it. A height is that of the gas's centre of mass over the sheet's middle plane, as that lies about the opening. A well is a minimum in which the gas is whole, and none of its atoms lies within 1.2 times their covalent radii's sum of one of the sheet's. A minimum that fails that test counts as bonded, but for a noble gas's. The energy that is simply called the well's is that of the lowest before the path's first hump, or where the faces are alike, of any deeper one after its last, whose mirror image would come first. One within the opening is any between the first and last humps, and can lie outside the sheet. The contacts are the shortest, and the tightest for the atoms' covalent radii, and needn't be whole shells. An element's widening is the mean move, away from the gas and within the sheet's plane, of its atom that is nearest to the gas and any up to 0.3 Å further. A tilt is the angle of the line from its O to its C from the upward normal.", "empty_sheet": {"cell": "C72", "lattice_constant_A": 2.456, "faces_are_alike": true, "widest_straight_channel_radius_to_the_nuclei_A": 1.42, "buckling_A": 0.02, "cell_moment_muB": 0}, "free_gas": {"bonds_A": ["O–C 1.135"], "moment_muB": 0}, "outcome": "There is no barrier to give, as the learned potential found no way on which the gas came through whole and left the sheet's atoms in their places. DFT didn't test that.", "energies": {"well_over_the_free_gas_eV": {"r²SCAN+rVV10": -0.13, "HSE06+D3(BJ)": -0.136, "rev-vdW-DF2": -0.126, "RPBE+D3(0)": -0.127}}, "agreement": {"well_over_the_free_gas": "The 4 functionals span 0.010 eV (8% of r²SCAN+rVV10's value), and agree on the sign."}, "well": {"height_A": 3.17, "tilt_degrees": 91, "own_bonds_A": ["O–C 1.136"], "closest_contacts_A": ["C to C 3.23", "C to C 3.39", "C to C 3.41", "O to C 3.36", "O to C 3.39", "O to C 3.48"], "bader_charge_e": -0.01, "largest_move_of_a_sheet_atom_A": 0.02, "cell_moment_muB": 0}, "structures": {"about": "Cartesian positions in Å, from r²SCAN+rVV10, of the guest and then of 24 of the sheet's atoms about its way.", "cell": [[14.737, 0.0, 0.0], [-7.368, 12.762, 0.0], [0.0, 0.0, 14.0]], "empty": ["C 0.00 1.42 0.00", "C 1.23 0.71 0.01", "C -1.23 3.55 0.00", "C 0.00 2.84 0.00", "C -1.23 4.96 -0.01", "C 1.23 -0.71 0.01", "C 2.46 -1.42 0.01", "C 2.46 1.42 0.01", "C 3.68 0.71 0.01", "C 1.23 3.55 0.00", "C 2.46 2.84 0.01", "C 1.23 4.96 0.00", "C -4.91 1.42 -0.01", "C -3.68 0.71 0.00", "C -2.46 -2.84 0.00", "C -3.68 -0.71 0.00", "C -2.46 -1.42 0.00", "C -2.46 1.42 0.00", "C -1.23 0.71 0.00", "C -3.68 3.55 -0.01", "C -2.46 2.84 -0.01", "C 0.00 -2.84 0.01", "C -1.23 -0.71 0.00", "C 0.00 -1.42 0.01"], "well": ["O -1.35 2.48 3.17", "C -1.20 1.35 3.15", "C 0.00 1.42 -0.01", "C 1.23 0.71 0.00", "C -1.23 3.55 -0.01", "C 0.00 2.84 -0.01", "C -1.23 4.96 0.00", "C 1.23 -0.71 0.00", "C 2.46 -1.42 0.00", "C 2.46 1.42 0.00", "C 3.68 0.71 0.00", "C 1.23 3.55 0.00", "C 2.46 2.84 0.00", "C 1.23 4.96 0.00", "C -4.91 1.42 0.00", "C -3.68 0.71 -0.01", "C -2.46 -2.84 0.00", "C -3.68 -0.71 0.00", "C -2.46 -1.42 0.00", "C -2.46 1.42 -0.02", "C -1.23 0.71 -0.02", "C -3.68 3.55 -0.01", "C -2.46 2.84 -0.01", "C 0.00 -2.84 0.00", "C -1.23 -0.71 -0.01", "C 0.00 -1.42 0.00"]}, "run_times": ["r²SCAN+rVV10 relaxations of the perfect sheet's unit in VASP, at eight lattice constants (2 atoms): 292 s on 8 vCPUs (AMD EPYC).", "r²SCAN+rVV10 relaxation in VASP, with any trials of other spin states, 3 runs (72 to 74 atoms): 331 to 2,241 s each on 16 vCPUs (AMD EPYC, Intel Xeon).", "r²SCAN+rVV10 relaxation in VASP, with any trials of other spin states (2 atoms): 258 s on 8 vCPUs (AMD EPYC).", "a search for resting places and paths, by the learned potential PET-MAD-S 1.6 (74 atoms): 243 s on 8 vCPUs (Intel Xeon).", "single points in VASP, with any trials of other spin states, by r²SCAN+rVV10, rev-vdW-DF2, RPBE+D3(0), 3 runs (72 to 74 atoms): 2,871 to 3,392 s each on 16 vCPUs (AMD EPYC, Intel Xeon).", "single points in VASP, with any trials of other spin states, by r²SCAN+rVV10, HSE06+D3(BJ), 3 runs (72 to 74 atoms): 1,231 to 2,930 s each on 32 vCPUs (AMD EPYC, Intel Xeon).", "the guest's vibrations by finite differences, in r²SCAN+rVV10, in VASP (2 atoms): 657 s on 8 vCPUs (AMD EPYC).", "single points in VASP, with any trials of other spin states, by r²SCAN+rVV10, rev-vdW-DF2, RPBE+D3(0) (2 atoms): 171 s on 8 vCPUs (Intel Xeon).", "single points in VASP, with any trials of other spin states, by r²SCAN+rVV10, HSE06+D3(BJ) (2 atoms): 110 s on 8 vCPUs (Intel Xeon).", "single points in VASP, with any trials of other spin states, by r²SCAN+rVV10 (2 atoms): 113 s on 8 vCPUs (AMD EPYC)."]}